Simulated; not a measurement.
{"formula": "YFe4Si", "space_group": "Cmmm", "property": "magnetic moments under pressure", "method": {"name": "r²SCAN, from cells of slightly less and more volume with the shape and atoms relaxed, at 0 K", "program": "dft", "known_error": "In our tests of r²SCAN on three strongly magnetic metals, the net moment's fall with pressure was within 12% of the measured one in two of them, but three times too small in YFe₂, and in 29 crystals whose d ln m/d ln V was 1 or more, another meta-GGA found no magnetic order in half, and typically differed by a factor of two in the rest."}, "notes": ["The remaining notes are on the crystal's structure and ground state.", "r²SCAN puts the magnetic metals Cr, Fe and Co too low in energy beside many of their compounds, so one that has been made can seem unstable, most of all where that element is among its competing phases.", "r²SCAN can give a metal moments that are too large, or that the real one lacks, and can choose the wrong order."], "structure": {"cell": {"a": 5.047, "b": 8.717, "c": 3.978}, "sites": [["Y", "2a", 0, 0, 0], ["Fe", "4f", 0.25, 0.25, 0.5], ["Fe", "4i", 0, 0.3308, 0], ["Si", "2c", 0.5, 0, 0.5]], "relaxed_in": "r²SCAN", "starting_structure": "a guess, made by putting other elements into another crystal's structure, and relaxing or resizing it with learned potentials"}, "values": {"log_moment_slope_with_log_volume": 0.8, "hydrostatic_bulk_modulus_GPa": 127}, "ground_state": {"method": "r²SCAN", "program": "dft", "energy_above_hull_meV_per_atom": 57, "magnetic_order": "antiferromagnetic"}, "notes_on_the_results": {"notes": ["With 2% less and more volume (steps of 0.02 in ln V), and the shape and atoms relaxed, in the same magnetic order, the pressure changes by +2.66 and −2.44 GPa, which is a bulk modulus of 127 GPa. Each 1% of volume changes a by 0.37%, b by 0.38% and c by 0.25%.", "The integral of the spin density's size, which is 1.92 μB per atom, changes by −1.63% when squeezed and by +1.59% when stretched, so d ln m/d ln V is 0.80."]}, "run_times": {"this_property": ["r²SCAN relaxation in a fixed cell, 8 runs (12 atoms, 504 k-points, spin-polarised): from 25 s (1 step) to 47 s (3 steps) on 16 vCPUs (AMD EPYC), summing to 4.7 min."]}}